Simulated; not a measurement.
{"formula": "Bi14MoO24", "space_group": "I4/m", "property": "electric field gradients and quadrupole couplings", "method": {"name": "r²SCAN", "program": "dft", "known_error": "In our tests on 74 crystals, 83 quadrupole couplings of various elements lay typically 10% from the measured ones, and within 25% four times in five, though small ones can be far off."}, "notes": ["The gradients are for atoms at rest. Vzz is the tensor's principal value of largest size. A coupling is the size of eQVzz/h, for the isotope's tabulated quadrupole moment Q (Stone, IAEA, INDC(NDS)-0833, 2021, and for Bi arXiv:2503.19488). A site's number counts its element's sites in the structure's order. The gradients are calculated with harder PAW data than usual, which can change the gradients at elements other than Bi by about a tenth.", "Spin–orbit coupling is left out, which can move the gradients at and beside Bi. In our tests it moved some heavy elements' by next to nothing, and Bi's in Bi₂Se₃ by over half."], "caution": "Some of these results are doubtful; see the notes after them.", "structure": {"cell": {"a": 8.642, "c": 17.093}, "sites": [["Bi", "4e", 0, 0, 0.3444], ["Bi", "8h", 0.2033, 0.4394, 0], ["Bi", "16i", 0.1094, 0.7046, 0.1678], ["Mo", "2a", 0, 0, 0], ["O", "8g", 0, 0.5, 0.1209], ["O", "8h", 0.0491, 0.2067, 0], ["O", "16i", 0.0809, 0.2541, 0.2538], ["O", "16i", 0.1381, 0.177, 0.418]], "relaxed_in": "r²SCAN", "starting_structure": "a calculated one from the Materials Project"}, "values": {"sites": {"Bi1": {"Vzz_1e21_V_per_m2": -18.8, "asymmetry": 0.0, "Vzz_axis": "along c", "isotope": "209Bi", "quadrupole_coupling_size_MHz": 192, "highest_NQR_line_MHz": 32.0}, "Bi2": {"Vzz_1e21_V_per_m2": -34.6, "asymmetry": 0.61, "Vzz_axis": "at right angles to c", "isotope": "209Bi", "quadrupole_coupling_size_MHz": 353, "highest_NQR_line_MHz": 57.1}, "Bi3": {"Vzz_1e21_V_per_m2": -56.0, "asymmetry": 0.24, "Vzz_axis": "at 27° to its shortest bond (to O)", "isotope": "209Bi", "quadrupole_coupling_size_MHz": 571, "highest_NQR_line_MHz": 94.8}, "Mo": {"Vzz_1e21_V_per_m2": 57.4, "asymmetry": 0.0, "isotope": "95Mo", "quadrupole_coupling_size_MHz": 30.5, "highest_NQR_line_MHz": 9.16}, "O1": {"Vzz_1e21_V_per_m2": 7.6, "asymmetry": 0.58, "isotope": "17O", "quadrupole_coupling_size_MHz": 4.7, "highest_NQR_line_MHz": 1.33}, "O2": {"Vzz_1e21_V_per_m2": 7.86, "asymmetry": 0.8, "isotope": "17O", "quadrupole_coupling_size_MHz": 4.86, "highest_NQR_line_MHz": 1.33}, "O3": {"Vzz_1e21_V_per_m2": 7.97, "asymmetry": 0.39, "isotope": "17O", "quadrupole_coupling_size_MHz": 4.94, "highest_NQR_line_MHz": 1.44}, "O4": {"Vzz_1e21_V_per_m2": 2.76, "asymmetry": 0.84, "isotope": "17O", "quadrupole_coupling_size_MHz": 1.71, "highest_NQR_line_MHz": 0.465}}}, "ground_state": {"method": "r²SCAN", "program": "dft", "energy_above_hull_meV_per_atom": 110, "magnetic_order": "none"}, "notes_on_the_results": {"notes": ["By Löwdin's projections, Bi1's p orbital along the axis of Vzz holds 0.59 electrons, and the two across it 0.51 each on average; Bi2's p orbital along the axis of Vzz holds 0.60 electrons, and the two across it 0.52 each on average; Bi3's p orbital along the axis of Vzz holds 0.71 electrons, and the two across it 0.53 each on average. These counts move charge from anions to cations, so they compare only between sites with like neighbours, and to about 0.03 electron. In our tests an imbalance of under 0.2 electron followed the gradient poorly.", "Where the asymmetry is near 1, Vzz's sign and axis say little.", "The remaining notes are on the crystal's structure and ground state.", "The crystal lies 110 meV per atom above another structure of this formula, one from the Materials Project in space group P1.", "The ground state's band edges weren't searched for again with spin–orbit coupling, so its gap with that may be too wide.", "In r²SCAN, a gap as narrow as this crystal's is often half the real one, or less."]}, "run_times": {"this_property": ["r²SCAN single point with electric field gradients (39 atoms, 75 k-points, 800 eV cutoff): 35 s on 16 vCPUs (AMD EPYC).", "r²SCAN single point (39 atoms, 75 k-points): 31 s on 16 vCPUs (AMD EPYC).", "Together these used 18 vCPU-minutes."]}}